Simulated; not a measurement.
{"formula": "Sr2Rh3IrSb4", "space_group": "P-4m2", "property": "relaxed structure and formation energy", "method": {"name": "r²SCAN", "program": "dft", "known_error": "On compounds other than oxides and halides in our tests, it missed measured formation enthalpies by 0.06 eV per atom and volumes by 1.6% on average. Its competing phases and elements may have used any of our builds. Put on one zero, their energies agreed within 0.13 meV per atom in nine of ten, but about one magnetic run in fifty ended in another state."}, "notes": ["A learned potential took the relaxation's first steps, and DFT finished it. No distortion of lower symmetry was looked for, except any that an order of spins or orbitals brings, so the crystal may be unstable against one.", "The values with spin–orbit coupling rest on a further run, with no atom moved and the spins started along c. All the others leave it out.", "The hull is built from a list of measured and predicted phases of these elements, in the same method. Most of those were relaxed by a learned potential and then loosely by DFT, which in a few left the potential's cell as it was.", "In our tests the cohesive energies of 22 transition metals missed by 0.4 eV per atom on average, and a compound carries its elements' errors in proportion.", "The states at the Fermi level are averaged over about 0.1 eV.", "A label such as Rh1 counts that element's sites, in the structure's order.", "The formation energy is relative to fcc Sr (ferromagnetic in r²SCAN, unlike the real metal; the moments lower that metal by about 8 meV per Sr atom), fcc Rh, fcc Ir and rhombohedral Sb.", "Our list of phases has no other structure of this formula, so none was compared.", "The magnetic orders were compared without spin–orbit coupling, which is strong on Rh, and can change which is lowest."], "caution": "Some of these results are doubtful; see the notes after them.", "values": {"formation_energy_eV_per_atom": -0.728, "energy_above_hull_meV_per_atom": 12, "cohesive_energy_eV_per_atom": 4.45, "band_gap_eV": 0.0, "states_at_fermi_level_per_eV_per_atom": 0.46, "unenhanced_sommerfeld_coefficient_mJ_per_K2_per_mol_of_atoms": 1.09, "density_g_per_cm3": 8.75, "volume_Å3_per_atom": 22.08, "magnetic_order": "antiferromagnetic", "kind_of_order_is_decided_in_this_method": false, "net_moment_μB_per_formula_unit": 0.0, "formation_energy_with_spin_orbit_eV_per_atom": -0.72, "band_gap_with_spin_orbit_eV": 0.0, "states_at_fermi_level_with_spin_orbit_per_eV_per_atom": 0.49, "dimensions_of_bonding": 3, "is_polar": false, "nearest_neighbours_Å": {"Rh–Sb": 2.63, "Ir–Sb": 2.66, "Sr–Sb": 3.47}, "neighbours": {"Sr": "8 Sb (4 at 3.47 and 4 at 3.51 Å), 6 Rh (2 at 3.49 and 4 at 3.50 Å) and 2 Ir at 3.49 Å [1 more Sb at 4.02 Å]", "Rh1": "4 Sb at 2.66 Å, 4 Ir at 3.22 Å and 4 Sr at 3.49 Å", "Rh2": "5 Sb at 2.63 Å and 4 Sr at 3.50 Å", "Ir": "4 Sb at 2.66 Å, 4 Rh at 3.22 Å and 4 Sr at 3.49 Å", "Sb1 and Sb2": "4 Rh at 2.63 Å, 4 Sb at 3.22 Å and 4 Sr at 3.51 Å", "Sb3": "3 Rh (1 at 2.63 and 2 at 2.66 Å), 2 Ir at 2.66 Å and 4 Sr at 3.47 Å [1 more Sr at 4.02 Å]"}, "lowest_mixture_of_other_formulas": [{"formula": "SrRh2Sb2", "space_group": "P4/nmm", "share_of_atoms": 0.75, "formation_energy_eV_per_atom": -0.785, "structure_is_from": "OQMD"}, {"formula": "IrSb2", "space_group": "P2_1/c", "share_of_atoms": 0.09, "formation_energy_eV_per_atom": -0.434, "structure_is_from": "the Materials Project"}, {"formula": "Sr5Sb4", "space_group": "Cmce", "share_of_atoms": 0.09, "formation_energy_eV_per_atom": -1.251, "structure_is_by_analogy": true}, {"formula": "Ir", "share_of_atoms": 0.07}], "energy_above_that_mixture_meV_per_atom": 12}, "structure": {"cell": {"a": 4.559, "c": 10.622}, "sites": [["Sr", "2g", 0, 0.5, 0.249], ["Rh", "1a", 0, 0, 0], ["Rh", "2g", 0, 0.5, 0.623], ["Ir", "1b", 0.5, 0.5, 0], ["Sb", "1c", 0.5, 0.5, 0.5], ["Sb", "1d", 0, 0, 0.5], ["Sb", "2g", 0, 0.5, 0.8708]], "relaxed_in": "r²SCAN", "before_relaxation": {"source": "a calculated one from the Alexandria database", "space_group": "P-4m2", "cell": {"a": 4.563, "c": 10.81}, "sites": [["Sr", "2g", 0, 0.5, 0.2494], ["Rh", "1a", 0, 0, 0], ["Rh", "2g", 0, 0.5, 0.6262], ["Ir", "1b", 0.5, 0.5, 0], ["Sb", "1c", 0.5, 0.5, 0.5], ["Sb", "1d", 0, 0, 0.5], ["Sb", "2g", 0, 0.5, 0.8703]]}}, "notes_on_the_results": {"notes": ["The magnetic order is undecided, since the lowest states are too close to rank with confidence. DFT often gives a metal weak moments that the real one lacks, so this one's may not be real."]}, "run_times": {"relaxation_and_ground_state": ["The learned potential PET-MAD, first guess at the structure, which DFT may not use (10 atoms): 12 s on 4 vCPUs (AMD EPYC).", "r²SCAN single point, 7 runs: from 9 s (10 atoms, 144 k-points, light settings) to 62 s (10 atoms, 384 k-points, spin-polarised) on 4 vCPUs (AMD EPYC), summing to 3.5 min.", "r²SCAN single point, 6 runs (spin-polarised): from 20 s (10 atoms, 512 k-points) to 56 s (20 atoms, 256 k-points) on 16 vCPUs (AMD EPYC), summing to 3.5 min.", "r²SCAN relaxation, 3 runs (spin-polarised, 5 steps): from 24 s (10 atoms, 192 k-points) to 1.9 min (20 atoms, 256 k-points) on 16 vCPUs (AMD EPYC), summing to 3.0 min.", "r²SCAN single point, 2 runs (20 atoms, 72 k-points, spin-polarised, light settings): 72 to 82 s each on 16 vCPUs (AMD EPYC).", "r²SCAN single point with band energies (20 atoms, 256 k-points, bands at 75 k-points, spin-polarised): 1.8 min on 16 vCPUs (AMD EPYC).", "r²SCAN single point with density of states (20 atoms, 50 k-points, 400-point k-mesh for the density of states, spin-polarised): 44 s on 16 vCPUs (AMD EPYC).", "r²SCAN+SOC single point with density of states (20 atoms, 50 k-points, 400-point k-mesh for the density of states): 1.7 min on 16 vCPUs (AMD EPYC).", "Together these used 3.8 vCPU-hours."]}}